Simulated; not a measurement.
{"formula": "Mn2CrNpO8", "space_group": "Cmm2", "property": "effective masses", "method": {"name": "r²SCAN+U without spin–orbit coupling or phonons, as the bare bands' conductivity masses, averaged over each edge's carriers at 300 K", "program": "The DFT code and BoltzTraP2 26.3.1"}, "notes": ["A carrier's mass is the harmonic mean over directions.", "The distance to the next band is the least at one k-point, among the states within 0.1 eV of the edge.", "The moments are held in their order, which a real crystal may have lost at 300 K. Another order, even of nearly the same energy, can halve or double a heavy mass.", "Values are capped at 50 mₑ. A heavier mass is only rough, and the interpolation's noise can make it far too light.", "These masses can depend strongly on the U, and with the same U two codes differed by a quarter in one of our tests. Real carriers in such a crystal may hop as small polarons, which are left out.", "In reality an actinide's 5f bands are much changed by spin–orbit coupling and by correlation, which are left out, so the figures for any edge that is made of them are only a rough guide.", "The remaining notes are on the crystal's structure and ground state.", "A partly filled 5f shell has several states in r²SCAN, and a calculation can end in one that is up to 0.1 eV per atom above the lowest, with another gap and another ranking of the magnetic orders.", "The ground state's moments on neptunium are the spins alone, without the orbital moments that spin–orbit coupling brings. The real moments on neptunium, and their order, may be quite different, or they may vanish.", "r²SCAN puts the filled 5f levels of neptunium too high and the empty ones too low, so the real gap may be much wider than r²SCAN's, as it was by 1.5 to 2 eV in our tests of three dioxides.", "r²SCAN+U can choose the wrong magnetic order, or give one to a crystal that really has none.", "With a U, an order of the d orbitals can distort a crystal far more than it really does."], "caution": "Some of these results are doubtful; see the notes after them.", "values": {"electron_mass_mₑ": 24, "electron_masses_by_direction_mₑ": {"along a": 16, "along b": 22, "along c": "over 50"}, "electron_density_of_states_mass_mₑ": 17, "effective_density_of_conduction_states_at_300_K_per_cm3": 1.7e+21, "distance_to_the_next_conduction_band_of_its_spin_eV": 0.1, "hole_mass_mₑ": 4.0, "hole_masses_by_direction_mₑ": {"along b": 1.7, "along a": 7.1, "along c": "over 50"}, "hole_density_of_states_mass_mₑ": 7.7, "effective_density_of_valence_states_at_300_K_per_cm3": 5.4e+20, "distance_to_the_next_valence_band_of_its_spin_eV": 0.29}, "structure": {"cell": {"a": 6.551, "b": 6.679, "c": 6.016}, "sites": [["Mn", "2a", 0, 0, 0], ["Mn", "2a", 0, 0, 0.4731], ["Cr", "2b", 0, 0.5, 0.2344], ["Np", "2b", 0, 0.5, 0.736], ["O", "4d", 0.1813, 0, 0.7388], ["O", "4d", 0.1907, 0, 0.2271], ["O", "4e", 0, 0.2954, 0.9925], ["O", "4e", 0, 0.3114, 0.4759]], "relaxed_in": "r²SCAN+U (U = 1.7 eV on Mn and 1 eV on Cr)", "starting_structure": "a calculated one from the Alexandria database"}, "ground_state": {"method": "r²SCAN+U", "program": "dft", "energy_above_hull_meV_per_atom": 40, "magnetic_order": "antiferromagnetic"}, "notes_on_the_results": {"notes": ["Electrons: 15.8 mₑ along a, 21.9 along b and 55 along c, with a harmonic mean of 23.6. Their density-of-states mass, with all bands and valleys, is 16.9 mₑ. At the edge's own wavevector, the next band of its spin lies 0.40 eV higher. Among the states within 0.1 eV of the edge, that vertical distance falls to about 0.10 eV.", "Holes: 1.66 mₑ along b, 7.10 along a and 200 along c, with a harmonic mean of 4.01. Their density-of-states mass, with all bands and valleys, is 7.73 mₑ. At the edge's own wavevector, the next band of its spin lies 0.50 eV lower. Among the states within 0.1 eV of the edge, that vertical distance falls to about 0.29 eV.", "The gap of these bands, 0.86 eV, is well under HSE06's, 1.94, so their edges may be other states than the real ones, or have other shapes.", "The magnetic cell is twice as large as the crystal's primitive cell. That folds the bands, so the next band can be the same one, brought from another wavevector.", "The remaining notes are on the crystal's structure and ground state.", "The crystal's relaxation began in space group Cmmm with 12 atoms in the primitive cell, and didn't keep that symmetry."], "on_the_method": {"known_error": "We have no test on magnets or on bands as narrow as its electrons' and holes', whose masses depend strongly on the functional and the U, and whose real carriers often hop as small polarons."}}, "run_times": {"this_property": ["r²SCAN+U single point with band energies, 6 runs (24 atoms, 147 k-points, spin-polarised): from 41 s (bands at 40 k-points) to 5.7 min (bands at 320 k-points) on 16 vCPUs, summing to 21 min.", "BoltzTraP2, band interpolation and Boltzmann transport (24 atoms, 10 bands, 503 irreducible k-points): 8 s on 4 vCPUs (AMD EPYC).", "Together these used 5.5 vCPU-hours."]}}